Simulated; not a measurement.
{"formula": "La2Ag2GeSi", "space_group": "P3m1", "property": "plasma frequency and Fermi velocity", "method": {"name": "r²SCAN", "program": "The DFT code and BoltzTraP2 26.3.1", "known_error": "In our tests on 28 metals, its plasma frequencies missed the measured ones by 13% in the median and were mostly too high, most of all in the magnets Fe and FeSn, at 1.7 and 2.6 times the measured."}, "notes": ["BoltzTraP2 interpolated the bands from 415 irreducible k-points. The sums over the Fermi surface are at 300 K, without spin–orbit coupling. The plasma frequency is Drude's, unscreened. All electrons are taken to have one mean free path λ, which isn't calculated. Correlations that make electrons heavier are left out."], "caution": "Some of these results are doubtful; see the notes after them.", "structure": {"cell": {"a": 4.517, "c": 8.107}, "sites": [["La", "1a", 0, 0, 0], ["La", "1a", 0, 0, 0.4988], ["Ag", "1b", "1/3", "2/3", 0.243], ["Ag", "1c", "2/3", "1/3", 0.7398], ["Ge", "1b", "1/3", "2/3", 0.7742], ["Si", "1c", "2/3", "1/3", 0.2714]], "relaxed_in": "r²SCAN", "starting_structure": "a calculated one from the Open Quantum Materials Database"}, "values": {"plasma_frequency_eV": 1.32, "rms_fermi_velocity_1e5_m_per_s": 3.71, "resistivity_times_mean_free_path_1e-16_ohm_m2": 123, "lowest_plasma_frequency_eV": 0.74, "highest_plasma_frequency_eV": 1.53, "resistivity_times_mean_free_path_along_best_axis_1e-16_ohm_m2": 95.9, "resistivity_times_mean_free_path_along_worst_axis_1e-16_ohm_m2": 285}, "ground_state": {"method": "r²SCAN", "program": "dft", "energy_above_hull_meV_per_atom": 2, "magnetic_order": "none"}, "notes_on_the_results": {"notes": ["The plasma frequency is 1.53 eV in the ab plane and 0.74 along c, with a root mean square of 1.32. On their own k-mesh, these sums have 0.12 states per eV and atom at the Fermi level.", "The resistivity times λ is 95.9 × 10⁻¹⁶ Ω m² in the ab plane and 285 along c, with a harmonic mean of 123.", "In this method it has few carriers, whose number rests on a slight overlap of the bands, so these figures are only rough."]}, "run_times": {"this_property": ["r²SCAN single point with band energies, 2 runs (6 atoms, 375 k-points): 19 s (bands at 69 k-points) and 31 s (bands at 192 k-points) on 4 vCPUs (AMD EPYC).", "r²SCAN single point with band energies, 3 runs (6 atoms, 375 k-points): from 9 s (bands at 320 k-points) to 13 s (bands at 415 k-points) on 16 vCPUs (AMD EPYC), summing to 34 s.", "BoltzTraP2, band interpolation and Boltzmann transport, 3 runs (6 atoms, 6 bands): from 3 s (69 irreducible k-points) to 4 s (415 irreducible k-points) on 4 vCPUs (Intel Xeon), summing to 10 s.", "Together these used 13 vCPU-minutes."]}}